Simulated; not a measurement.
{"series": "Single impacts of Ar at 50 eV on bare amorphous InGaZnO₄, along the normal", "what_changes": "the aim", "about": "These values are gathered from the members' own records, and the series may have further members that aren't given here. A pair of members is compared in the methods that have both. The methods disagree on it if two put it in opposite orders, each by more than any stated margin, and it's otherwise too close to tell if one is within that margin. Signs are counted likewise. A percentage is null where the mean size is within the margin. Agreement between methods doesn't show that they're right.", "quantities": [{"quantity": "the share of its energy that the projectile takes away, in %", "methods_and_checks": ["Each value is from one trajectory of a neutral atom into a slab at rest, by Born–Oppenheimer dynamics in VASP in the functional that is named. It hasn't been checked against measurements. The periodic cells are small, which can change what leaves and the damage. Such cells were tested against much larger ones with Ar, on a learned potential. Where either cell lost an atom off its top, both lost as many in about 70%. The counts of broken bonds differed by 28% of their mean. Bonds are judged by distance."], "members": [{"member": "a point 0.1 Å from the highest In atom", "note": "In r²SCAN: The Ar is reflected, and keeps 15.05 eV (30.1% of its energy). Nothing else leaves within 427 fs. The computing time ran out before the impact was over, so the slab wasn't relaxed. The run in r²SCAN was stopped early, at 427 fs. Its own record lists a doubt.", "r²SCAN": 30.1}, {"member": "a point 0.1 Å from the highest atom, which is O", "note": "In r²SCAN: The Ar hasn't left by the end, when it's 0.2 Å beneath the host's top, with 0.1 eV of kinetic energy. It's going up, with 0.1 eV along the normal. Nothing leaves within 137 fs. Loose when it was stopped, with its fate open: O (1.4 Å above the host's top, going up with 2.8 eV along the normal). The computing time ran out before the impact was over, so the slab wasn't relaxed. The run in r²SCAN was stopped early, at 137 fs. Its own record lists a doubt."}, {"member": "a point 0.1 Å from the middle of the widest gap between the top atoms", "note": "In r²SCAN: The Ar is reflected, and keeps 0.71 eV (1.4% of its energy). Nothing else leaves within 672 fs. Once relaxed, atoms of the slab that have moved by over 1 Å: 1 In, 1 Zn and 2 O (the deepest began 3.8 Å beneath the host's top). The furthest move is 2.00 Å. Bonds between its remaining atoms that are broken: 2 Zn–O and 2 In–O. New ones: 7 In–O (2.21 to 2.50 Å). Its own record lists a doubt.", "r²SCAN": 1.4}, {"member": "point 1 of an evenly scattered sequence", "note": "In r²SCAN: The Ar is reflected, and keeps 0.33 eV (0.7% of its energy). Nothing else leaves within 624 fs. The computing time ran out before the impact was over, so the slab wasn't relaxed. The run in r²SCAN was stopped early, at 624 fs. Its own record lists a doubt.", "r²SCAN": 0.7}, {"member": "point 2 of an evenly scattered sequence", "note": "In r²SCAN: The Ar hasn't left by the end, when it's 7.1 Å beneath the host's top, with 0.2 eV of kinetic energy. It's going down, with 0.1 eV along the normal. Nothing leaves within 260 fs. The computing time ran out before the impact was over, so the slab wasn't relaxed. The run in r²SCAN was stopped early, at 260 fs. Its own record lists a doubt."}]}, {"quantity": "the projectile's greatest depth beneath the host's highest atom, in Å", "methods_and_checks": ["Each value is from one trajectory of a neutral atom into a slab at rest, by Born–Oppenheimer dynamics in VASP in the functional that is named. It hasn't been checked against measurements."], "members": [{"member": "a point 0.1 Å from the highest In atom", "note": "The run in r²SCAN was stopped early, at 427 fs. Its own record lists a doubt.", "r²SCAN": -0.09}, {"member": "a point 0.1 Å from the highest atom, which is O", "note": "The run in r²SCAN was stopped early, at 137 fs. Its own record lists a doubt.", "r²SCAN": 0.37}, {"member": "a point 0.1 Å from the middle of the widest gap between the top atoms", "note": "Its own record lists a doubt.", "r²SCAN": 5.64}, {"member": "point 1 of an evenly scattered sequence", "note": "The run in r²SCAN was stopped early, at 624 fs. Its own record lists a doubt.", "r²SCAN": 1.79}, {"member": "point 2 of an evenly scattered sequence", "note": "In r²SCAN it was still inside the slab, and might yet have gone deeper. The run in r²SCAN was stopped early, at 260 fs. Its own record lists a doubt.", "r²SCAN": 7.47}]}, {"quantity": "the greatest kinetic energy of any of the slab's atoms, in eV", "methods_and_checks": ["Each value is from one trajectory of a neutral atom into a slab at rest, by Born–Oppenheimer dynamics in VASP in the functional that is named. It hasn't been checked against measurements."], "members": [{"member": "a point 0.1 Å from the highest In atom", "note": "The run in r²SCAN was stopped early, at 427 fs. Its own record lists a doubt.", "r²SCAN": 28.73}, {"member": "a point 0.1 Å from the highest atom, which is O", "note": "The run in r²SCAN was stopped early, at 137 fs. Its own record lists a doubt.", "r²SCAN": 33.2}, {"member": "a point 0.1 Å from the middle of the widest gap between the top atoms", "note": "Its own record lists a doubt.", "r²SCAN": 8.43}, {"member": "point 1 of an evenly scattered sequence", "note": "The run in r²SCAN was stopped early, at 624 fs. Its own record lists a doubt.", "r²SCAN": 16.76}, {"member": "point 2 of an evenly scattered sequence", "note": "The run in r²SCAN was stopped early, at 260 fs. Its own record lists a doubt.", "r²SCAN": 8.92}]}, {"quantity": "the potential energy at the step with the greatest force on the projectile, in eV", "methods_and_checks": ["Single points in VASP on structures from one r²SCAN trajectory for each member, counted from the slab at rest and the projectile far away. All the methods share those structures, and what an impact leaves is partly chance, so their agreement doesn't make a jump between members a trend. No such energy has been checked against a measurement."], "members": [{"member": "a point 0.1 Å from the highest In atom", "note": "The run in r²SCAN was stopped early, at 427 fs. Its own record lists a doubt.", "r²SCAN": 35.82, "r²SCAN+rVV10": 35.68, "PBEsol": 34.71, "RPBE": 36.54}, {"member": "a point 0.1 Å from the highest atom, which is O", "note": "The run in r²SCAN was stopped early, at 137 fs. Its own record lists a doubt.", "r²SCAN": 19.64, "r²SCAN+rVV10": 19.47, "PBEsol": 18.52, "RPBE": 20.04}, {"member": "a point 0.1 Å from the middle of the widest gap between the top atoms", "note": "Its own record lists a doubt.", "r²SCAN": 12.88, "r²SCAN+rVV10": 12.64, "PBEsol": 12.21, "RPBE": 13.96}, {"member": "point 1 of an evenly scattered sequence", "note": "The run in r²SCAN was stopped early, at 624 fs. Its own record lists a doubt.", "r²SCAN": 25.44, "r²SCAN+rVV10": 25.23, "PBEsol": 24.13, "RPBE": 26.11}, {"member": "point 2 of an evenly scattered sequence", "note": "The run in r²SCAN was stopped early, at 260 fs. Its own record lists a doubt.", "r²SCAN": 24.17, "r²SCAN+rVV10": 23.81, "PBEsol": 22.63, "RPBE": 24.57}], "agreement": {"margin": 0.2, "all methods": {"on_each_member's_sign": {"agree": 5, "disagree": 0}, "on_each_pair's_order": {"agree": 10, "disagree": 0}}, "r²SCAN+rVV10 against r²SCAN": {"on_each_member's_sign": {"agree": 5, "disagree": 0}, "on_each_pair's_order": {"agree": 10, "disagree": 0}, "mean_difference": -0.224, "mean_absolute_difference_as_percent_of_the_mean_size": 0.9, "mean_absolute_difference_in_changes_between_members_as_percent_of_their_mean_size": 1.0}, "PBEsol against r²SCAN": {"on_each_member's_sign": {"agree": 5, "disagree": 0}, "on_each_pair's_order": {"agree": 10, "disagree": 0}, "mean_difference": -1.15, "mean_absolute_difference_as_percent_of_the_mean_size": 4.9, "mean_absolute_difference_in_changes_between_members_as_percent_of_their_mean_size": 3.8}, "RPBE against r²SCAN": {"on_each_member's_sign": {"agree": 5, "disagree": 0}, "on_each_pair's_order": {"agree": 10, "disagree": 0}, "mean_difference": 0.654, "mean_absolute_difference_as_percent_of_the_mean_size": 2.8, "mean_absolute_difference_in_changes_between_members_as_percent_of_their_mean_size": 3.3}}}]}